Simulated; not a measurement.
{"formula": "Ti6GaC4", "space_group": "Cmcm", "property": "optical response and colour of a metal", "method": {"name": "r²SCAN", "program": "dft", "known_error": "In our tests on 21 metals, its reflectance near 633 nm missed the measured one by 4 percentage points in the median, but by 19 to 28 in copper, TiN and AuAl₂, and in an earlier test by 38 in VN."}, "notes": ["The spectrum is that of independent particles, without local fields or spin–orbit coupling. The free electrons' damping isn't calculated, but taken as 0.1 eV. The transitions between bands are smeared by 0.1 eV, and their lifetimes, which would smooth peaks and dips, are left out.", "A reflectance is a flat surface's at normal incidence, and the colour is that of its mirror reflection in daylight. They and ε are means over polarisations. The film is free-standing and has that mean ε, and the sunlight is AM1.5G. The sphere is far smaller than the wavelength, and a value for a range is a mean over photon energy.", "The lowest plasmon is taken as the first energy at which ε₁ rises through zero with an ε₂ under 2, or under 5 if that zero is sharp. The strongest peak of energy loss can lie far higher. Over 8 eV ε₁ often grazes zero, so the plasmon can be many eV wide, and another zero could have counted. Its energy hasn't been tested against measurement."], "values": {"unscreened_plasma_energy_of_free_electrons_eV": 3.15, "least_unscreened_plasma_energy_over_polarisations_eV": 2.35, "polarisation_of_plasmon_and_onset": "along a", "lowest_plasmon_eV": 20.79, "interband_onset_eV": null, "reflectance_percent": {"450 nm": 48, "550 nm": 48, "633 nm": 49, "650 nm": 49}, "permittivity_at_633_nm": {"ε1": 7.3, "ε2": 20}, "interband_ε2": {"0.5 eV": 29, "0.75 eV": 30, "1 eV": 21, "1.25 eV": 23, "1.5 eV": 20, "2 eV": 19, "3 eV": 16, "5 eV": 10}, "colour_CIELAB": {"L*": 75, "a*": 1, "b*": 0, "C*": 1}, "sunlight_absorbed_by_an_opaque_piece_percent": 50, "daylight_through_a_10_nm_film_percent": 25, "width_of_hyperbolic_range_eV": 0.0, "absorption_of_a_small_sphere_in_water_um2_per_um3": {"400 to 700 nm": 12, "700 to 1350 nm": 5.4}, "mean_interband_ε2_from_800_to_2500_nm": 24}, "structure": {"cell": {"a": 3.119, "b": 10.347, "c": 16.3}, "sites": [["Ti", "4a", 0, 0, 0], ["Ti", "4c", 0, 0.1413, 0.25], ["Ti", "8f", 0, 0.274, 0.5774], ["Ti", "8f", 0, 0.465, 0.1479], ["Ga", "4c", 0, 0.8398, 0.25], ["C", "8f", 0, 0.091, 0.1217], ["C", "8f", 0, 0.3613, 0.0402]], "relaxed_in": "r²SCAN", "starting_structure": "a calculated one from the Alexandria database"}, "ground_state": {"method": "r²SCAN", "program": "dft", "energy_above_hull_meV_per_atom": 16, "magnetic_order": "none"}, "notes_on_the_results": {"notes": ["The free electrons' plasma energy is 3.15 eV (3.9 along a, 3.0 along b and 2.4 along c). The plasmon is given for light polarised along a, where the crystal conducts best. That polarisation's ε₁ first rises through zero at 0.94 eV, but with an ε₂ of 22 that is too damped to count as a plasmon. The lowest zero that is sharp, or has little loss, is the plasmon at 20.79 eV.", "For light polarised along a, the ε₂ of the transitions between bands is already over 1 at 0.3 eV, the lowest energy that is looked at, so no onset is given. A clear window, in which it stays under 1 just above the plasmon, is looked for only where the plasmon lies under 5 eV.", "At 633 nm, depending on the polarisation, it reflects 47% along a, 46% along b and 53% along c, a contrast of 7 points.", "The absorption of a small sphere of it in water has no strong, clear peak between 0.5 and 5 eV, but rises to 44 μm² per μm³ by 5 eV. The sphere's plasmon needs ε₁ near −3.5 and a small ε₂.", "From 5.00 eV to 5.96 eV, ε₁ is negative for one polarisation and positive for another, and that is the widest of several such stretches. But to count as hyperbolic it has to be larger in size than ε₂ in both, and no such range is 0.05 eV wide. Within that stretch it comes nearest at 5.57 eV, where ε is 1.3 + 9.8i along a, −0.08 + 9.1i along b and −1.4 + 10i along c."]}, "run_times": {"this_property": ["r²SCAN single point with independent-particle optics (22 atoms, 300 k-points, 145 empty bands): 20 min on 16 vCPUs (AMD EPYC)."]}}